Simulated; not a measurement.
{"formula": "Tl2SrCuBr5", "space_group": "Cmc2_1", "property": "orbital make-up of the electronic states", "method": {"name": "r²SCAN+rVV10, with Löwdin's projections of the states", "program": "our DFT code", "known_error": "In our tests on 61 crystals, our DFT code and VASP agreed within 0.05 eV on a centre and 1 point on a share nine times in ten, but another choice of orbitals often changes a share by 10 to 60% of itself, and typically moves a centre by 0.1 eV, or by 0.3 for an early metal's d and 0.7 for a metal's p."}, "notes": ["Our DFT code projects the states on free atoms' orbitals, made orthogonal by Löwdin's method, and our own script averages over energy, so counts and shares are approximate.", "A shell's centre is the mean energy of the middle 80% of its filled states, over all its element's atoms, and its marks are the means around their 10% and 90% points. Its count includes its share of the bonds, so a formally empty shell has one too.", "Energies are from the valence-band top, and states are counted down to −12 eV, or −17 for Tl 6s, Tl 6p and Br 4p. A shell may have gaps between its marks, so its centre is a mean and needn't be a level. Weight in a distant band can pull a mark far out, and the centre too.", "The shares of the highest filled and the lowest empty state are means over any states that are degenerate with them. Those within 0.3 eV can differ, since a flatter band nearby can outweigh that state.", "The rest of the states lies in shells that aren't named, such as most elements' outer s, or in no orbital, as between the atoms. Most metals' empty p shells aren't projected on, so their neighbours' counts and shares take in part of that weight.", "The empty d shell of Sr is projected on for the shares, and not for the counts.", "The d shell of Sr is wide enough to take in part of the neighbours' states, so its weight in the filled states can be too high.", "These states are calculated without spin–orbit coupling, which would split Br 4p and Tl 6p.", "The remaining notes are on the crystal's structure and ground state.", "r²SCAN binds monovalent Cu in halides too weakly against divalent Cu and the metal, by 0.3 to 0.5 eV for each Cu atom in our tests against measurement. So it makes the real CuCl, CuBr and CuI unstable, and halides with less Cu too stable.", "r²SCAN+rVV10 puts Cu's and Ag's filled d levels too high, so such a compound's gap is typically 1 to 2 eV too narrow, and can close.", "With spin–orbit coupling a gap in r²SCAN+rVV10 is usually too narrow, so it needn't be nearer the real one than the gap without."], "structure": {"cell": {"a": 4.343, "b": 18.821, "c": 13.592}, "sites": [["Tl", "4a", 0, 0.1106, 0], ["Tl", "4a", 0, 0.1199, 0.3462], ["Sr", "4a", 0, 0.19, 0.659], ["Cu", "4a", 0, 0.4466, 0.2746], ["Br", "4a", 0, 0.0296, 0.6871], ["Br", "4a", 0, 0.2958, 0.0074], ["Br", "4a", 0, 0.3155, 0.3157], ["Br", "4a", 0, 0.3496, 0.6717], ["Br", "4a", 0, 0.4927, 0.9311]], "relaxed_in": "r²SCAN+rVV10", "starting_structure": "a calculated one from the Alexandria database"}, "values": {"filled_shells": {"Tl 6s": {"electrons_per_atom": 2.0, "centre_eV": -4.51, "lower_mark_eV": -5.9, "upper_mark_eV": -1.6}, "Tl 6p": {"electrons_per_atom": 0.8, "centre_eV": null, "lower_mark_eV": null, "upper_mark_eV": -2.1}, "Cu 3d": {"electrons_per_atom": 9.9, "centre_eV": -0.72, "lower_mark_eV": -2.7, "upper_mark_eV": -0.2}, "Br 4p": {"electrons_per_atom": 5.5, "centre_eV": -3.14, "lower_mark_eV": -4.6, "upper_mark_eV": -1.7}}, "shares_within_0.3_eV_of_the_valence_band_top_percent": {"Cu 3d": 75, "Br 4p": 22, "Sr 4d": 1, "Tl 6p": 1, "the rest": 1}, "shares_within_0.3_eV_of_the_conduction_band_bottom_percent": {"Tl 6p": 73, "Br 4p": 5, "Sr 4d": 4, "the rest": 17}, "shares_of_the_highest_filled_state_percent": {"Cu 3d": 69, "Br 4p": 29, "Tl 6p": 1, "the rest": 1}, "shares_of_the_lowest_empty_state_percent": {"Tl 6p": 66, "Sr 4d": 4, "Br 4p": 3, "Cu 3d": 1, "the rest": 26}}, "ground_state": {"method": "r²SCAN+rVV10", "program": "our DFT code", "energy_above_hull_meV_per_atom": 29, "magnetic_order": "none"}, "notes_on_the_results": {"notes": ["Part of Tl 6p lies far down, among the s bands, which pull its lower mark down to −15.2 eV, and can pull its centre too, which comes out at −5.30 eV, so neither is given as a value."]}, "run_times": {"this_property": ["Our DFT code, r²SCAN+rVV10 single point with density of states, 2 runs (18 atoms, 108 k-points, 676-point k-mesh for the density of states): 2.1 to 2.7 min each on 16 vCPUs (Intel Xeon).", "Of these, the runs added for the analysis of the shells (methods run: r²SCAN+rVV10) used 43 vCPU-minutes.", "Of these, the runs added for the analysis of the band edges (methods run: r²SCAN+rVV10) used 33 vCPU-minutes.", "A calculation may also rest on runs that weren't added for it."]}}